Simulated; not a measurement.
{"series": "Capture at the levels of Si_N in wurtzite GaN", "what_changes": "the charge", "about": "These values are gathered from the members' own records, and the series may have further members that aren't given here. A pair of members is compared in the methods that have both. The methods disagree on it if two put it in opposite orders, each by more than any stated margin, and it's otherwise too close to tell if one is within that margin. Signs are counted likewise. A percentage is null where the mean size is within the margin. Agreement between methods doesn't show that they're right.", "quantities": [{"quantity": "the level above the valence band, in eV", "methods_and_checks": ["DFT, in supercells of 120 to 224 sites, with the screened hybrid HSE06, r²SCAN with 1/ε∞ of exact exchange (DD-r²SCAN), the middle-range hybrid HISS and plain r²SCAN. Each has its own band edges and its own curves, along the line between the two charges' minima. A small v is a vacancy. HSE06's levels passed their lab check, missing 55 measured ones, mostly in Si, Ge and GaN, by 0.13 eV on average (10% of the gap), while HISS's and r²SCAN's failed it. HSE06's differences within a host missed by 0.14 eV, nearly their own mean size, its only three in oxides were about 0.4 eV too shallow, and no gate oxide or silicon nitride was checked."], "members": [{"member": "(+3/+2)", "note": "+3 is never the stable charge. +2 is never the stable charge. Its own record has further notes. In Si_N(+3), Si has left its site. In Si_N(+2), Si has left its site. The search for starts, in HSE06 or r²SCAN, met a state well under its own lowest Si_N(+3), at this charge or another, in which the host had rearranged further or another defect had formed. That state wasn't taken as a start. The search for starts, in HSE06 or r²SCAN, met a state well under its own lowest Si_N(+2), at this charge or another, in which the host had rearranged further or another defect had formed. That state wasn't taken as a start.", "HSE06": 1.48, "DD-r²SCAN": 1.63, "HISS": 1.83, "r²SCAN": 0.84}, {"member": "(+1/0)", "note": "+1 is never the stable charge. Its own record has further notes. The search for starts, in HSE06 or r²SCAN, met a state well under its own lowest Si_N(+1), at this charge or another, in which the host had rearranged further or another defect had formed. That state wasn't taken as a start.", "HSE06": 1.21, "DD-r²SCAN": 1.41, "HISS": 1.52, "r²SCAN": 0.71}, {"member": "(0/-1)", "HSE06": 1.76, "DD-r²SCAN": 1.99, "HISS": 2.1, "r²SCAN": 1.29}], "agreement": {"margin": 0.03, "all methods": {"on_each_member's_sign": {"disagree": 0}, "on_each_pair's_order": {"disagree": 0}}, "DD-r²SCAN against HSE06": {"on_each_member's_sign": {"disagree": 0}, "on_each_pair's_order": {"disagree": 0}, "mean_difference": 0.193, "mean_absolute_difference_as_percent_of_the_mean_size": 13.0, "mean_absolute_difference_in_changes_between_members_as_percent_of_their_mean_size": 14.5}, "HISS against HSE06": {"on_each_member's_sign": {"disagree": 0}, "on_each_pair's_order": {"disagree": 0}, "mean_difference": 0.333, "mean_absolute_difference_as_percent_of_the_mean_size": 22.5, "mean_absolute_difference_in_changes_between_members_as_percent_of_their_mean_size": 7.3}, "r²SCAN against HSE06": {"on_each_member's_sign": {"disagree": 0}, "on_each_pair's_order": {"disagree": 0}, "mean_difference": -0.537, "mean_absolute_difference_as_percent_of_the_mean_size": 36.2, "mean_absolute_difference_in_changes_between_members_as_percent_of_their_mean_size": 30.9}}}, {"quantity": "the mean of the two charges' relaxation energies, in eV", "methods_and_checks": ["DFT, in supercells of 120 to 224 sites, with the screened hybrid HSE06, r²SCAN with 1/ε∞ of exact exchange (DD-r²SCAN), the middle-range hybrid HISS and plain r²SCAN. Each has its own band edges and its own curves, along the line between the two charges' minima. A small v is a vacancy. These missed their lab check: 20 in HSE06, mostly in GaN, were too large by 0.17 eV on average (53% of their mean), as an offset and not a factor, though changes within a host were good to 28%."], "members": [{"member": "(+3/+2)", "note": "+3 is never the stable charge. +2 is never the stable charge. Its own record has further notes. In Si_N(+3), Si has left its site. In Si_N(+2), Si has left its site.", "DD-r²SCAN": 0.65, "HISS": 0.69, "r²SCAN": 0.58}, {"member": "(+1/0)", "note": "+1 is never the stable charge. Its own record has further notes.", "HSE06": 0.53, "DD-r²SCAN": 0.54, "HISS": 0.6, "r²SCAN": 0.46}, {"member": "(0/-1)", "HSE06": 0.53, "DD-r²SCAN": 0.54, "HISS": 0.6, "r²SCAN": 0.46}]}, {"quantity": "the classical barrier to capturing an electron, in eV, where the level is in the gap and the curves give one under 2.5", "methods_and_checks": ["DFT, in supercells of 120 to 224 sites, with the screened hybrid HSE06, r²SCAN with 1/ε∞ of exact exchange (DD-r²SCAN), the middle-range hybrid HISS and plain r²SCAN. Each has its own band edges and its own curves, along the line between the two charges' minima. A small v is a vacancy. These missed their lab check: half of 16 in HSE06 were 0.12 to 2.3 eV where the measured activation energy is under 0.09, so a high one doesn't show that the real capture is slow."], "members": [{"member": "(+3/+2)", "note": "+3 is never the stable charge. +2 is never the stable charge. Its own record has further notes. In Si_N(+3), Si has left its site. In Si_N(+2), Si has left its site. HSE06's, HISS's and r²SCAN's rest on an extended curve."}, {"member": "(+1/0)", "note": "+1 is never the stable charge. Its own record has further notes. HSE06's, DD-r²SCAN's, HISS's and r²SCAN's rest on an extended curve."}, {"member": "(0/-1)"}]}, {"quantity": "the classical barrier to capturing a hole, in eV, where the level is in the gap and the curves give one under 2.5", "methods_and_checks": ["DFT, in supercells of 120 to 224 sites, with the screened hybrid HSE06, r²SCAN with 1/ε∞ of exact exchange (DD-r²SCAN), the middle-range hybrid HISS and plain r²SCAN. Each has its own band edges and its own curves, along the line between the two charges' minima. A small v is a vacancy. These missed their lab check: half of 16 in HSE06 were 0.12 to 2.3 eV where the measured activation energy is under 0.09, so a high one doesn't show that the real capture is slow."], "members": [{"member": "(+3/+2)", "note": "+3 is never the stable charge. +2 is never the stable charge. Its own record has further notes. In Si_N(+3), Si has left its site. In Si_N(+2), Si has left its site.", "r²SCAN": 0.04}, {"member": "(+1/0)", "note": "+1 is never the stable charge. Its own record has further notes. HSE06's, DD-r²SCAN's, HISS's and r²SCAN's rest on an extended curve.", "r²SCAN": 0.04}, {"member": "(0/-1)", "note": "HSE06's, DD-r²SCAN's, HISS's and r²SCAN's rest on an extended curve."}]}]}